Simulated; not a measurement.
{"formula": "CsCoC4O4", "space_group": "I-4", "property": "effective masses", "method": {"name": "r²SCAN without spin–orbit coupling or phonons, as the bare bands' conductivity masses, averaged over each edge's carriers at 300 K", "program": "The DFT code and BoltzTraP2 26.3.1"}, "notes": ["A carrier's mass is the harmonic mean over directions.", "The distance to the next band is the least at one k-point, among the states within 0.1 eV of the edge.", "A density-of-states mass gives the effective density of states at 300 K, and can lie under the conductivity mass where a band isn't parabolic.", "Coordinates of k are in the reciprocal axes of the conventional cell.", "The remaining notes are on the crystal's structure and ground state.", "The gap in r²SCAN is typically 20 to 30% too narrow, by our tests."], "caution": "Some of these results are doubtful; see the notes after them.", "structure": {"cell": {"a": 8.337, "c": 5.336}, "sites": [["Cs", "2a", 0, 0, 0], ["Co", "2c", 0, 0.5, 0.25], ["C", "8g", 0.0634, 0.3455, 0.445], ["O", "8g", 0.1054, 0.2431, 0.5771]], "relaxed_in": "r²SCAN", "starting_structure": "a calculated one from the Materials Project"}, "values": {"electron_mass_mₑ": 2.3, "electron_masses_by_direction_mₑ": {"in the ab plane": 2.3, "along c": 2.4}, "electron_density_of_states_mass_mₑ": 2.1, "effective_density_of_conduction_states_at_300_K_per_cm3": 7.4e+19, "conduction_bottom_at": "Γ", "distance_to_the_next_conduction_band_eV": 0.15, "hole_mass_mₑ": 7.5, "hole_masses_by_direction_mₑ": {"in the ab plane": 6.8, "along c": 9.3}, "hole_density_of_states_mass_mₑ": 9.4, "effective_density_of_valence_states_at_300_K_per_cm3": 7.2e+20, "valence_top_at": "zone-boundary point k = (0.5, 0.5, 0.5)", "distance_to_the_next_valence_band_eV": 0.02}, "ground_state": {"method": "r²SCAN", "program": "dft", "energy_above_hull_meV_per_atom": 239, "magnetic_order": "none"}, "notes_on_the_results": {"on_the_method": {"known_error": "We have no test on bands as narrow as its holes', whose masses depend strongly on the functional, and whose real carriers often hop as small polarons."}}, "run_times": {"this_property": ["r²SCAN single point with band energies, 2 runs (10 atoms, 45 k-points): 7 s (bands at 17 k-points) and 12 s (bands at 50 k-points) on 4 vCPUs (AMD EPYC).", "r²SCAN single point with band energies, 3 runs (10 atoms, 45 k-points): from 10 s (bands at 275 k-points) to 17 s (bands at 320 k-points) on 16 vCPUs (AMD EPYC), summing to 39 s.", "BoltzTraP2, band interpolation and Boltzmann transport (10 atoms, 8 bands, 302 irreducible k-points): 7 s on 4 vCPUs (AMD EPYC).", "Together these used 12 vCPU-minutes."]}}